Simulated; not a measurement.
{"series": "V adatoms on θ-TaN(0001), with different endings", "what_changes": "the surface's ending", "about": "These values are gathered from the members' own records, and the series may have further members that aren't given here. A pair of members is compared in the methods that have both. The methods disagree on it if two put it in opposite orders, each by more than any stated margin, and it's otherwise too close to tell if one is within that margin. Signs are counted likewise. A percentage is null where the mean size is within the margin. Agreement between methods doesn't show that they're right.", "quantities": [{"quantity": "barrier for hopping, in the easiest direction, in eV", "methods_and_checks": ["Plane-wave PAW in the DFT code. Sites and paths were searched on a learned potential that was corrected to each member's first method, and were converged in every semilocal one, while any hybrid's values are single points. A barrier for hopping is the highest saddle on the lowest route that was found from the adatom's lowest site to a copy of it, less that site's energy. On flat faces, mostly of metals, r²SCAN+rVV10's barriers have a median error of 26% against 87 measurements, which misses our mark of 20%. Only 9 of them weren't on metals."], "members": [{"member": "bare θ-TaN(0001), ending in Ta", "note": "Its own record lists a doubt.", "rev-vdW-DF2": 0.125, "r²SCAN+rVV10": 0.139, "RPBE": 0.124}, {"member": "θ-TaN(0001), with a full layer of NH in the places of the next N", "note": "Its own record lists a doubt, and the adatom is only metastable on the surface. The search's lowest site opens no bond of the surface's caps. A separate start, with the atom inside one of the surface's bonds to H, ended with one N–H bond open, 1.32 eV lower in rev-vdW-DF2. So any barriers are those of a metastable adatom, and the barrier to that reaction wasn't calculated. Any adsorption energy in this series is that of the opened structure.", "rev-vdW-DF2": 1.731, "r²SCAN+rVV10": 1.454, "RPBE": 1.524}], "agreement": {"margin": 0.02, "all methods": {"on_each_member's_sign": {"agree": 2, "disagree": 0}, "on_each_pair's_order": {"agree": 1, "disagree": 0}}, "r²SCAN+rVV10 against rev-vdW-DF2": {"on_each_member's_sign": {"agree": 2, "disagree": 0}, "on_each_pair's_order": {"agree": 1, "disagree": 0}, "mean_difference": -0.132, "mean_absolute_difference_as_percent_of_the_mean_size": 15.7, "mean_absolute_difference_in_changes_between_members_as_percent_of_their_mean_size": 18.1}, "RPBE against rev-vdW-DF2": {"on_each_member's_sign": {"agree": 2, "disagree": 0}, "on_each_pair's_order": {"agree": 1, "disagree": 0}, "mean_difference": -0.104, "mean_absolute_difference_as_percent_of_the_mean_size": 11.2, "mean_absolute_difference_in_changes_between_members_as_percent_of_their_mean_size": 12.8}}}, {"quantity": "adsorption energy, in eV", "methods_and_checks": ["Plane-wave PAW in the DFT code. Sites and paths were searched on a learned potential that was corrected to each member's first method, and were converged in every semilocal one, while any hybrid's values are single points. An adsorption energy is from the clean slab and the free atom, and is negative where the atom binds. Against 26 measured adsorption energies of metal atoms, nearly all on metals, r²SCAN+rVV10's median error is 26% (0.53 eV; always guessing the measured median gives 15%), and it binds too strongly in 21. That misses our mark of 10%."], "members": [{"member": "bare θ-TaN(0001), ending in Ta", "note": "Its own record lists a doubt.", "rev-vdW-DF2": -4.893, "r²SCAN+rVV10": -4.814, "RPBE": -4.442}, {"member": "θ-TaN(0001), with a full layer of NH in the places of the next N", "note": "Its own record lists a doubt, and the adatom is only metastable on the surface. The search's lowest site opens no bond of the surface's caps. A separate start, with the atom inside one of the surface's bonds to H, ended with one N–H bond open, 1.32 eV lower in rev-vdW-DF2. So any barriers are those of a metastable adatom, and the barrier to that reaction wasn't calculated. Any adsorption energy in this series is that of the opened structure.", "rev-vdW-DF2": -5.778, "r²SCAN+rVV10": -5.275, "RPBE": -4.987}], "agreement": {"margin": 0.02, "all methods": {"on_each_member's_sign": {"agree": 2, "disagree": 0}, "on_each_pair's_order": {"agree": 1, "disagree": 0}}, "r²SCAN+rVV10 against rev-vdW-DF2": {"on_each_member's_sign": {"agree": 2, "disagree": 0}, "on_each_pair's_order": {"agree": 1, "disagree": 0}, "mean_difference": 0.291, "mean_absolute_difference_as_percent_of_the_mean_size": 5.5, "mean_absolute_difference_in_changes_between_members_as_percent_of_their_mean_size": 47.9}, "RPBE against rev-vdW-DF2": {"on_each_member's_sign": {"agree": 2, "disagree": 0}, "on_each_pair's_order": {"agree": 1, "disagree": 0}, "mean_difference": 0.621, "mean_absolute_difference_as_percent_of_the_mean_size": 11.6, "mean_absolute_difference_in_changes_between_members_as_percent_of_their_mean_size": 38.4}}}]}